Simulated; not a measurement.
{"formula": "ZrGeO4", "space_group": "I4_1/a", "property": "barrier to an ion's migration", "of": {"ion": "Zr", "charge": 4, "mechanism": "interstitial", "path": "the easiest"}, "method": {"name": "r²SCAN in a supercell, on paths from nudged elastic bands in the learned potential PET-MAD", "program": "The DFT code, with UPET 0.3.1 and ASE 3.30 for the paths", "known_error": "For insulators' own interstitials we have compared only four barriers with measurements, and plain r²SCAN was 0.2 to 0.4 eV too low for F in three fluorites, and 0.06 for Ag in AgBr; the highest of those barriers is about 1.0 eV."}, "notes": ["The barrier is the least energy, above the lowest form of one isolated interstitial, at which the hops that were found join into an endless path. The energy to make the interstitial, its binding to other defects, and zero-point motion are left out.", "The potential's own values, the hops' lengths and the size corrections come from structures that the learned potential PET-MAD relaxed and DFT didn't. The potential was trained on r²SCAN, and has no notion of charge.", "Each energy has its own size correction, for the strain between the defect and its periodic copies, which the potential finds in a cell of 192 atoms.", "Fixed settings of the search for hops, unless a run says otherwise: BFGS relaxes the defect's forms to 0.015 eV/Å or for 150 steps, whichever comes first. A band starts with 5 to 9 images between its ends, and has springs of 1 eV/Å² and the improved tangent. FIRE moves it to 0.3 eV/Å or for 25 steps, and then, with its top image climbing and looser limits for the others, to 0.04 eV/Å or for 80 steps. A band that passes a resting place is split there. A top image that hasn't settled is then moved on its own, by BFGS. A hop is given up if its ends relax to other places, if over 0.12 eV/Å is left on its top image, or if an atom jumps over 2.2 Å between images. In a larger cell BFGS relaxes each form and saddle to 0.01 eV/Å or for 110 steps, with a saddle kept from moving along its band. Any band still running 120 minutes into the search is stopped, and so is any relaxation at 180 minutes.", "Fixed settings of DFT's correction of a hop: it takes up to 10 quasi-Newton steps, which start from the potential's force constants and move no atom over 0.2 Å. They end once the next is predicted to change the energy by under 0.02 eV, or 0.06 after the last that is allowed, and that change is added. A saddle whose first forces reach 0.15 eV/Å (rms) is also tested by a step off it, if any step is left.", "The remaining notes are on the crystal's structure and ground state.", "The gap in r²SCAN is typically 20 to 30% too narrow, by our tests."], "caution": "Some of these results are doubtful; see the notes after them.", "values": {"barrier_eV": 3.22, "path_crosses_the_crystal": "along a, or along a like direction in a separate row", "hops_calculated_in_DFT": [{"between": "two like interstitial sites", "length_Å": 2.47, "direction": "in the ac plane", "saddle_above_the_lowest_form_eV": 3.22}], "neighbours_of_the_moving_ion": {"at_the_limiting_saddle": "5 O at 1.93 to 2.25 Å, 1 more O at 2.29 Å and 2 Ge at 2.67 Å", "nearest_other_atom_there": "O at 3.13 Å", "nearest_O_there_had_they_not_moved": "1.41 to 2.46 Å"}, "size_correction_in_the_barrier_eV": 0.04, "by_the_learned_potential_alone": {"barrier_eV": 2.99, "energies_along_the_limiting_hop_without_size_correction_eV": [0.0, 0.75, 1.65, 2.95, 1.62, 0.75, 0.02], "limiting_hop_bows_by_Å": 0.4}}, "structure": {"origin_choice": 2, "cell": {"a": 4.872, "c": 10.595}, "sites": [["Zr", "4a", 0, 0.25, 0.125], ["Ge", "4b", 0, 0.25, 0.625], ["O", "16f", 0.172, 0.0166, 0.2935]], "relaxed_in": "r²SCAN", "starting_structure": "a measured one from the Crystallography Open Database"}, "ground_state": {"method": "r²SCAN", "program": "dft", "energy_above_hull_meV_per_atom": 0, "magnetic_order": "none"}, "notes_on_the_results": {"notes": ["The supercell has 96 atoms and repeats every 9.7 Å, with the crystal's lattice held. The interstitial is made by adding Zr⁴⁺, against a uniform background charge, so no polaron goes with it. A real interstitial may take a lower charge than that.", "As the potential relaxes it, without DFT, the interstitial is at (0.00, 0.25, 0.52), with 6 O at 1.94 to 2.27 Å, 2 more O at 2.56 Å and 3 Ge at 2.89 to 3.00 Å (1 atom of Ge has moved 1.8 Å).", "On the potential's interstitial and saddle, r²SCAN found forces of 0.25 eV/Å (rms). Relaxing them in r²SCAN moved atoms by up to 0.07 Å. That took 1 step for the interstitial and 2 steps for the saddle.", "No barrier is given for all three directions, since the search in the learned potential failed to reach the saddle of a hop that may decide the barrier, and a second search, in PET-OMat, gave no sound path either.", "In the supercell the potential has 2.95 eV for the saddle that limits its own easiest path, and on the same structures, with no atom moved, a second potential, PET-OMat, has 2.44 eV.", "The search follows a limited number of forms and hops, and can miss a lower path. Of 2 candidate hops, 1 was followed to a saddle."]}, "run_times": {"this_property": ["The learned potential PET-MAD, relaxations and nudged elastic bands for an interstitial's hops (97 atoms, at least 1 path, minima and saddles relaxed again with 193 atoms): 26 min on 16 vCPUs (Intel Xeon).", "The learned potential PET-MAD, finite-difference Hessian to precondition DFT's steps, 2 runs (97 atoms): 92 to 96 s each on 4 vCPUs (Intel Xeon).", "r²SCAN single point, 6 runs (97 atoms, 1 k-point, charged cell): 24 to 27 s each on 4 vCPUs (AMD EPYC), summing to 2.5 min.", "Together these used 7.4 vCPU-hours."]}}